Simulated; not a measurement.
{"fragment": "CO", "formula": "CO", "covered_by": "O*, 6 in the cell, or 5.5 a nm²", "face": "Ir(211)", "about": "Part of a network of reactions for the thermal atomic layer deposition of Ir on itself. The slab was cut from the crystal at rev-vdW-DF2's lattice (a = 3.859 Å), and is 8.5 Å thick, with its lowest 50% of atoms held. It has (111) terraces three atoms wide, between (100) steps. In rev-vdW-DF2's tests of this slab with Cl, CO and an adatom, a finer k-mesh than the energies' moved an energy of adsorption by up to 0.008 eV (0.4%), a wider cell (where the site was the same) by 0.009 eV (0.5%), and more held layers by 0.02 eV (1.2%), where the percentages are of those energies' mean size.", "method": "Plane-wave PAW DFT in our DFT code. rev-vdW-DF2 made the structures and vibrations, from starts that learned potentials proposed, and r²SCAN+rVV10, optB88-vdW and RPBE are single points on those structures. optB88-vdW is close kin to rev-vdW-DF2, so their agreement shows little. RPBE has no dispersion, so it binds large fragments too weakly, to the slab and to each other. A star marks what is adsorbed. Energies are electronic, with no zero-point energy unless they say so. PET-MAD ran with D3 dispersion. The slab is Ir72, with its lowest 36 atoms held, in a cell of 1.09 nm² by 25 Å, with a dipole correction. Its k-mesh is 2×2 shifted for structures and 3×3 shifted for energies, which are extrapolated from a Gaussian smearing of 0.2 eV. Each energy had a search for lower electronic states. rev-vdW-DF2's also tested for a magnet, and the other methods have spin only where it found one. In a bond or a structure the slab's atoms are marked (s) and the layer's (l), and z is from the slab's highest atom under the layer alone. Atoms count as bonded within 1.22 times the sum of their covalent radii plus 0.1 Å, and hollows of different stacking aren't told apart. Wavenumbers are with the slab held still, so by the reduced mass the stretch of a bond to one of its atoms is too low, by up to about half where that atom is much the lighter. The layer is held still too, so the stretch of a heavy atom's bond to one of its light atoms can be several times too low. The layer's copies are spectators, and whatever the equation names is added to them. Every structure has that same count, which stay whole on the slab but are arranged anew, and its energy is taken against the layer alone, as its own search arranged it, which needn't be the lowest way. What is added can squeeze the spectators into the rest of a small cell, which can cost more than on a wide face at this coverage. Only a metal atom that is added, bare or in a complex, may bond to spectators, and not if one of its ligands is their like. Any other bond to one counts as another species, and so as another step. Whether such a layer would form, or last at a process's temperature, isn't tested here.", "the_layer_alone_in_rev-vdW-DF2": {"copies_by_their_bonds": {"O to 2 Ir": 4, "O to 3 Ir": 2}}, "known_errors": ["Against 9 binding energies of H, O and small molecules on Ru, Rh and Ir, derived from measurements, the mean absolute error was 0.33 eV (29% of the mean size) in rev-vdW-DF2, 0.49 (43%) in r²SCAN+rVV10, 0.33 (29%) in optB88-vdW and 0.29 (25%) in RPBE. In rev-vdW-DF2, all of them were too strong. RPBE's error is mostly that of NH₃ and two alkanes, which it binds too weakly or not at all. In rev-vdW-DF2, 7 differences between them of over 0.2 eV (0.61 on average) were 25% off, and 100% had the right sign. So rev-vdW-DF2 missed our pass mark (0.2 eV and 25%, with differences under 50% off and 85% right in sign). Trends between faces are barely tested. No measured case had a halogen, a precursor or a large ligand, or was on Mo or a compound.", "That check is of clean faces. Among spectators only two values were checked, water's binding among O on Ru and CO's barrier to burning among O on Rh (with 0.44 of a layer, against the measured 0.5), and the mean absolute error was 0.18 eV (20% of the mean size) in rev-vdW-DF2, 0.33 (37%) in r²SCAN+rVV10, 0.18 (21%) in optB88-vdW and 0.27 (30%) in RPBE. These are too few for a pass.", "A lower arrangement may exist. A fragment that is no step's reactant has seldom had such a start.", "Of 161 random states and tops on covered faces, a search twice as long from another seed found one lower by over 0.1 eV for 29 (18%), by 1.12 eV at most, and only a higher one for 25. It found one for 1 of the 2 that had none.", "In 14 random cases with no spin in the narrower cells, VASP's r²SCAN+rVV10 gave the saddles' heights over their two ends within 0.008 eV of this program's on average (1.0% of their mean size), and 0.04 eV at worst."], "search": "The learned potential PET-MAD relaxed 68 starts, and then 48 changes to the lowest. Another learned potential relaxed the lowest again. DFT relaxed 4 of the proposed structures.", "reaction": "CO(g) → CO*", "its_energy_eV": {"covered": {"rev-vdW-DF2": -1.98, "r²SCAN+rVV10": -2.17, "optB88-vdW": -1.94, "RPBE": -1.65, "range": "0.52 eV, 27% of their mean size (0.23 eV without RPBE)", "signs": "agree"}, "clean": {"rev-vdW-DF2": -2.45, "r²SCAN+rVV10": -2.71, "optB88-vdW": -2.4, "RPBE": -2.14}}, "rise_from_the_clean_face_eV": {"rev-vdW-DF2": 0.48, "r²SCAN+rVV10": 0.54, "optB88-vdW": 0.46, "RPBE": 0.49, "range": "0.08 eV, 16% of their mean size (0.08 eV without RPBE)", "signs": "agree"}, "in_rev-vdW-DF2": {"bonded": "C to 1 Ir", "bonded_on_the_clean_face": "C to 1 Ir", "bonds_to_the_slab_Å": {"C1–Ir(s)": [1.86]}, "own_bonds_Å": {"C1–O2": 1.15}, "bader_charge_e": -0.06, "bader_charges_e": {"C1": 1.0, "O2": -1.06}, "work_function_eV": {"the_layer_alone": 6.39, "with_it": 6.54}, "wavenumbers_cm-1": "62 79 441 450 472 2032", "to_the_nearest_spectators_Å": ["O2–O(l) 3.26", "C1–O(l) 3.27", "C1–O(l) 4.14"], "structure_Å": "C1 0.00 0.00 1.08; O2 -0.23 -0.27 2.17; Ir(s) 0.38 0.44 -0.69; O(l) -2.22 -2.72 1.39; O(l) 2.19 2.43 1.17; O(l) -0.11 4.13 1.39"}, "run_times": ["a search for a fragment's layers with the learned potential PET-MAD (94 atoms): 4,144 s on 16 vCPUs (AMD EPYC).", "anneals by molecular dynamics, and relaxations with a learned potential, and not DFT (78 atoms): 86 s on one shared H100.", "relaxations with a learned potential, and not DFT, 2 runs (78 to 80 atoms): 1 s each on one shared H100.", "rev-vdW-DF2 relaxation of a slab in our DFT code, 9 runs (78 to 80 atoms): 64 to 152 s each on 16 vCPUs (AMD EPYC, Intel Xeon).", "rev-vdW-DF2 single point on a slab in our DFT code, with a search for lower electronic states, 3 runs (78 to 80 atoms): 34 to 557 s each on 16 vCPUs (AMD EPYC).", "a search for a fragment's poses with the learned potential PET-MAD (74 atoms): 159 s on 16 vCPUs (AMD EPYC).", "a search for a fragment's poses among spectators with the learned potential PET-MAD (80 atoms): 406 s on 16 vCPUs (Intel Xeon).", "r²SCAN+rVV10 single point on a slab in our DFT code, with a search for lower electronic states, 2 runs (78 to 80 atoms): 156 to 355 s each on 16 vCPUs (AMD EPYC, Intel Xeon).", "optB88-vdW single point on a slab in our DFT code, with a search for lower electronic states, 2 runs (78 to 80 atoms): 65 to 79 s each on 16 vCPUs (AMD EPYC).", "RPBE single point on a slab in our DFT code, with a search for lower electronic states, 2 runs (78 to 80 atoms): 56 to 61 s each on 16 vCPUs (AMD EPYC, Intel Xeon).", "rev-vdW-DF2 force constants of an adsorbate by finite differences in our DFT code (80 atoms): 431 s on 16 vCPUs (Intel Xeon)."]}